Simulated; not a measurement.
{"series": "Ru(C6H6)(chd)* → Ru(chd)* + C6H6* (chd is 1,3-cyclohexadiene, C6H8) (C6H6 is benzene, C6H6) on Ru(0001)", "what_changes": "the layer that covers the face", "about": "These values are gathered from the members' own records, and the series may have further members that aren't given here. A pair of members is compared in the methods that have both. The methods disagree on it if two put it in opposite orders, each by more than any stated margin, and it's otherwise too close to tell if one is within that margin. Signs are counted likewise. A percentage is null where the mean size is within the margin. Agreement between methods doesn't show that they're right.", "quantities": [{"quantity": "the top above the free molecule, in eV", "methods_and_checks": ["Plane-wave PAW DFT. rev-vdW-DF2 made the structures and vibrations, from starts that learned potentials proposed, and r²SCAN+rVV10, optB88-vdW and RPBE are single points on those structures. optB88-vdW is close kin to rev-vdW-DF2, so their agreement shows little. RPBE has no dispersion, so it binds large fragments too weakly, to the slab and to each other. A star marks what is adsorbed. Energies are electronic, with no zero-point energy unless they say so. PET-MAD ran with D3 dispersion. A covered cell keeps its whole layer, and no barrier to getting through that is counted. Against 15 barriers of small molecules on Ru, Rh, Ir and NiAl, derived from measurements (three are those of functionals that match molecular beams, one of them RPBE), the mean absolute error was 0.41 eV (46% of the mean size) in rev-vdW-DF2, 0.50 (55%) in r²SCAN+rVV10, 0.35 (39%) in optB88-vdW and 0.16 (18%) in RPBE. On average rev-vdW-DF2 put the 7 from the gas 0.56 eV (77%) too low, the 5 splittings on the surface 0.29 eV (31%) too low and the 3 recombinations 0.28 eV (22%) too high. In rev-vdW-DF2, 29 differences between them of over 0.2 eV (0.87 on average) were 58% off, and 86% had the right sign. So rev-vdW-DF2 missed our pass mark (0.2 eV and 25%, with differences under 50% off and 85% right in sign). RPBE met it. Trends between faces are barely tested. No measured case had a halogen, a precursor or a large ligand, or was on Mo or a silicide. That check is of clean faces. Among spectators only two values were checked, water's binding among O on Ru and CO's barrier to burning among O on Rh (with 0.44 of a layer, against the measured 0.5), and the mean absolute error was 0.18 eV (20% of the mean size) in rev-vdW-DF2, 0.33 (37%) in r²SCAN+rVV10, 0.18 (21%) in optB88-vdW and 0.27 (30%) in RPBE. These are too few for a pass."], "members": [{"member": "O*, 8 in the cell, or 5.0 a nm²", "note": "The saddle's mode hardly changes the reacting Ru–C distance, so it's mainly another motion, such as a turn, a slide or an approach to the slab. Its own record lists doubts.", "rev-vdW-DF2": -0.37, "r²SCAN+rVV10": -0.78, "optB88-vdW": -0.38, "RPBE": 2.15}, {"member": "O*, 12 in the cell, or 7.5 a nm²", "note": "The saddle's mode hardly changes the reacting Ru–C distance, so it's mainly another motion, such as a turn, a slide or an approach to the slab. Its own record lists doubts.", "rev-vdW-DF2": -0.22, "r²SCAN+rVV10": -0.52, "optB88-vdW": -0.28, "RPBE": 1.86}], "agreement": {"margin": 0.05, "all methods but RPBE": {"on_each_member's_sign": {"agree": 2, "disagree": 0}, "on_each_pair's_order": {"agree": 1, "disagree": 0}}, "all methods": {"on_each_member's_sign": {"agree": 0, "disagree": 2}, "on_each_pair's_order": {"agree": 0, "disagree": 1}}, "r²SCAN+rVV10 against rev-vdW-DF2": {"on_each_member's_sign": {"agree": 2, "disagree": 0}, "on_each_pair's_order": {"agree": 1, "disagree": 0}, "mean_difference": -0.355, "mean_absolute_difference_as_percent_of_the_mean_size": 120.3, "mean_absolute_difference_in_changes_between_members_as_percent_of_their_mean_size": 73.3}, "optB88-vdW against rev-vdW-DF2": {"on_each_member's_sign": {"agree": 2, "disagree": 0}, "on_each_pair's_order": {"agree": 1, "disagree": 0}, "mean_difference": -0.035, "mean_absolute_difference_as_percent_of_the_mean_size": 11.9, "mean_absolute_difference_in_changes_between_members_as_percent_of_their_mean_size": 33.3}, "RPBE against rev-vdW-DF2": {"on_each_member's_sign": {"agree": 0, "disagree": 2}, "on_each_pair's_order": {"agree": 0, "disagree": 1}, "mean_difference": 2.3, "mean_absolute_difference_as_percent_of_the_mean_size": 779.7, "mean_absolute_difference_in_changes_between_members_as_percent_of_their_mean_size": 293.3}}}]}